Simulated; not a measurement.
{"formula": "MgNi(TeO3)2", "space_group": "C2/c", "property": "phonon spectrum", "method": {"name": "harmonic phonons by finite displacements in r²SCAN+U", "program": "Our DFT code for the forces and phonopy 4.13 for the interpolation, with our own scripts for the force constants and sums", "known_error": "In our tests of r²SCAN, 11 of 136 crystals with a measured structure had an imaginary mode, and in 7 crystals whose lowest mode was at 20i to 73i cm⁻¹, VASP's lay within 9 cm⁻¹ of it."}, "notes": ["The force constants are from frozen waves at 8 distinct wavevectors, on a superlattice that is at least 9 Å across.", "Its magnetic state has less symmetry than its space group, as has any distortion that comes with it, which can split modes, and where it makes two kinds of one named point, the softer is listed.", "The LO–TO splitting is from Born charges and ε∞ found by perturbation theory in our DFT code with PBEsol+U, on the crystal as relaxed in PBEsol+U, with a U of 6.2 eV on Ni, so the longitudinal modes and the highest frequency are less sure than the rest.", "The optical frequencies at Γ are without the shift of the longitudinal modes.", "The zone's boundary is listed only where a wave doubles the cell.", "The dispersion's lines are in the reciprocal axes of the conventional cell, and run from Γ up to the wave that doubles the primitive cell. A point with * is interpolated, which is least sure for the lowest branches, and can make a real mode imaginary. At ζ = 0 the longitudinal modes have their shift for that direction. On a superlattice under 10 Å across, a low mode with * can be off by half or more, as one was in our test of HfVGe. The moments make some equivalent directions unlike. Each line is only one of those, and its indices don't say which.", "A negative frequency is an imaginary one.", "Wavevectors q are in the reciprocal axes of the conventional cell.", "The values leave out spin–orbit coupling.", "The remaining notes are on the crystal's structure and ground state.", "In our tests on oxides of divalent Mn or Ni, the gap in r²SCAN with a U was mostly too narrow, by up to 1.8 eV.", "r²SCAN+U can choose the wrong magnetic order, or give one to a crystal that really has none."], "caution": "Some of these results are doubtful; see the notes after them.", "values": {"has_imaginary_modes": true, "most_imaginary_frequency_cm-1": -26, "most_imaginary_at": "q = (1, 0, 0)", "highest_frequency_cm-1": 809, "optical_frequencies_at_gamma_cm-1": [29, 98, 99, 103, 114, 122, 136, 147, 153, 153, 175, 189, 196, 199, 204, 210, 212, 219, 224, 224, 266, 266, 279, 298, 309, 315, 323, 332, 339, 345, 363, 366, 368, 380, 384, 405, 407, 416, 420, 428, 442, 454, 466, 479, 480, 495, 558, 559, 560, 593, 595, 596, 664, 738, 741, 742, 749], "highest_longitudinal_frequency_at_gamma_cm-1": 809, "frequencies_at_zone_boundary_cm-1": {"q = (1, 0, 0)": [-26, 50, 60, 72, 95, 97, 101, 111, 119, 124, 147, 156, 172, 173, 176, 190, 195, 196, 210, 213, 227, 240, 242, 270, 272, 273, 310, 311, 315, 328, 334, 335, 352, 359, 362, 375, 381, 382, 406, 416, 417, 430, 440, 443, 454, 469, 475, 485, 493, 544, 556, 588, 601, 617, 647, 655, 737, 740, 747, 761], "q = (1/2, 1/2, 0)": [29, 50, 66, 80, 84, 96, 97, 110, 116, 131, 150, 151, 160, 178, 179, 190, 201, 203, 210, 213, 223, 233, 240, 253, 271, 289, 313, 315, 323, 326, 332, 338, 353, 356, 365, 373, 389, 389, 398, 410, 417, 417, 438, 441, 464, 471, 477, 484, 523, 543, 546, 578, 604, 609, 656, 661, 738, 741, 747, 760], "q = (1, 0, 1/2)": [63, 63, 81, 81, 108, 108, 116, 116, 142, 142, 161, 161, 166, 166, 177, 177, 190, 191, 202, 202, 212, 212, 255, 255, 270, 270, 297, 298, 313, 313, 335, 335, 353, 353, 371, 372, 385, 385, 414, 414, 418, 418, 453, 453, 460, 460, 472, 472, 504, 505, 585, 585, 602, 602, 629, 630, 741, 741, 781, 781], "q = (0, 0, 1/2)": [66, 66, 89, 89, 98, 98, 99, 99, 134, 134, 151, 151, 169, 169, 189, 189, 198, 198, 212, 212, 215, 215, 242, 242, 276, 276, 288, 289, 302, 302, 328, 328, 349, 349, 383, 383, 395, 395, 414, 414, 427, 427, 438, 438, 457, 457, 475, 475, 530, 530, 572, 572, 591, 591, 630, 630, 740, 740, 790, 790], "q = (1/2, 1/2, 1/2)": [67, 77, 79, 80, 96, 108, 108, 119, 134, 135, 142, 163, 166, 169, 170, 177, 186, 201, 211, 213, 219, 222, 248, 254, 275, 277, 284, 296, 303, 306, 316, 329, 342, 365, 377, 390, 391, 397, 407, 416, 426, 433, 437, 437, 459, 467, 467, 483, 495, 547, 561, 577, 579, 605, 632, 636, 737, 748, 770, 795]}, "dispersion_cm-1": {"(ζ, 0, 0)": {"ζ = 0": [0, 0, 0, 29, 98, 99, 103, 114, 122, 136, 147, 153, 174, 175, 189, 199, 204, 210, 211, 219, 224, 224, 227, 266, 271, 279, 298, 312, 322, 323, 332, 339, 358, 363, 366, 368, 381, 384, 405, 416, 416, 420, 428, 442, 465, 466, 479, 480, 551, 558, 559, 560, 593, 595, 664, 664, 738, 742, 749, 762], "ζ = 1/2*": [22, 31, 57, 78, 86, 100, 104, 112, 118, 125, 140, 159, 169, 173, 186, 187, 193, 205, 210, 220, 222, 232, 238, 253, 271, 283, 310, 316, 320, 326, 331, 342, 353, 359, 366, 371, 387, 389, 401, 413, 416, 417, 441, 442, 465, 467, 478, 483, 528, 538, 548, 584, 599, 607, 656, 663, 737, 743, 745, 763], "ζ = 1": [-26, 50, 60, 72, 95, 97, 101, 111, 119, 124, 147, 156, 172, 173, 176, 190, 195, 196, 210, 213, 227, 240, 242, 270, 272, 273, 310, 311, 315, 328, 334, 335, 352, 359, 362, 375, 381, 382, 406, 416, 417, 430, 440, 443, 454, 469, 475, 485, 493, 544, 556, 588, 601, 617, 647, 655, 737, 740, 747, 761]}, "(0, ζ, 0)": {"ζ = 0": [0, 0, 0, 29, 98, 99, 103, 114, 122, 136, 147, 153, 153, 175, 189, 196, 200, 204, 212, 219, 220, 224, 259, 266, 266, 279, 298, 309, 315, 324, 332, 339, 345, 363, 366, 371, 380, 398, 407, 416, 420, 428, 432, 442, 454, 466, 479, 489, 495, 558, 559, 588, 595, 596, 648, 664, 738, 741, 742, 753], "ζ = 1/2*": [-16, 39, 50, 78, 88, 95, 100, 113, 120, 120, 151, 159, 160, 169, 186, 194, 196, 201, 212, 218, 222, 234, 245, 268, 270, 283, 306, 311, 314, 327, 331, 340, 343, 365, 368, 370, 381, 386, 405, 417, 419, 428, 435, 440, 455, 467, 479, 486, 496, 551, 555, 586, 602, 604, 650, 658, 737, 741, 745, 757], "ζ = 1": [-26, 50, 60, 72, 95, 97, 101, 111, 119, 124, 147, 156, 172, 173, 176, 190, 195, 196, 210, 213, 227, 240, 242, 270, 272, 273, 310, 311, 315, 328, 334, 335, 352, 359, 362, 375, 381, 382, 406, 416, 417, 430, 440, 443, 454, 469, 475, 485, 493, 544, 556, 588, 601, 617, 647, 655, 737, 740, 747, 761]}, "(0, 0, ζ)": {"ζ = 0": [0, 0, 0, 29, 98, 99, 103, 114, 124, 136, 147, 153, 153, 175, 189, 199, 199, 204, 210, 214, 219, 224, 224, 266, 267, 279, 298, 311, 323, 329, 332, 339, 348, 363, 366, 368, 384, 405, 407, 412, 416, 420, 428, 442, 466, 468, 479, 480, 547, 558, 559, 560, 593, 595, 602, 664, 738, 742, 749, 795], "ζ = 1/12*": [-15, 8, 30, 41, 97, 99, 104, 113, 125, 135, 146, 154, 155, 176, 186, 198, 201, 203, 205, 213, 219, 224, 230, 265, 267, 279, 298, 307, 320, 330, 332, 341, 348, 355, 364, 375, 390, 404, 407, 412, 414, 421, 428, 443, 465, 467, 479, 480, 546, 550, 559, 568, 591, 597, 601, 663, 737, 741, 752, 796], "ζ = 1/4*": [30, 31, 69, 79, 96, 99, 103, 109, 131, 136, 138, 159, 160, 176, 177, 184, 204, 205, 207, 207, 218, 224, 242, 259, 269, 280, 292, 293, 314, 317, 331, 339, 346, 346, 372, 383, 396, 404, 407, 412, 417, 427, 430, 447, 459, 463, 471, 483, 536, 539, 562, 579, 586, 598, 607, 654, 736, 741, 767, 797], "ζ = 1/2": [66, 66, 89, 89, 98, 98, 99, 99, 134, 134, 151, 151, 169, 169, 189, 189, 198, 198, 212, 212, 215, 215, 242, 242, 276, 276, 288, 289, 302, 302, 328, 328, 349, 349, 383, 383, 395, 395, 414, 414, 427, 427, 438, 438, 457, 457, 475, 475, 530, 530, 572, 572, 591, 591, 630, 630, 740, 740, 790, 790]}}, "density_of_states": {"bin_width_cm-1": 50, "percent_of_modes": [2, 8, 9, 11, 9, 7, 9, 8, 10, 8, 3, 5, 4, 1, 4, 3, 0], "percent_imaginary": 0.2}, "mean_frequency_cm-1": null, "zero_point_energy_meV_per_atom": null, "vibrational_entropy_J_per_K_mol_atoms": null, "isochoric_heat_capacity_J_per_K_mol_atoms": null}, "structure": {"cell": {"a": 9.406, "b": 10.606, "c": 4.995, "beta": 94.17}, "sites": [["Mg", "4e", 0, 0.2295, 0.25], ["Ni", "4e", 0, 0.9235, 0.25], ["Te", "8f", 0.1908, 0.3763, 0.709], ["O", "8f", 0.1066, 0.3539, 0.0324], ["O", "8f", 0.1208, 0.0817, 0.1152], ["O", "8f", 0.1392, 0.2035, 0.5883]], "relaxed_in": "r²SCAN+U (U = 2.4 eV on Ni)", "starting_structure": "a calculated one from the Alexandria database"}, "ground_state": {"method": "r²SCAN+U", "program": "our DFT code", "energy_above_hull_meV_per_atom": 138, "magnetic_order": "antiferromagnetic"}, "notes_on_the_results": {"notes": ["There are imaginary modes at 1 of the 8 wavevectors that were calculated. The lowest calculated mode is 26i cm⁻¹ at the zone-boundary point q = (1, 0, 0). It has 65% of its kinetic energy on Te and 25% on O. O moves furthest. So the crystal would distort at 0 K, unless zero-point motion prevents it. Heat can make such a structure stable, which harmonic phonons can't show.", "The sums over the modes don't count as values, since they need every mode to be real. With every imaginary mode, which is 0.2% of all, taken as a real one of the same size, the sums over the zone give a mean frequency of 341 cm⁻¹, a zero-point energy of 63.5 meV per atom, and at 298 K an entropy of 20.8 and a heat capacity of 19.4 J/(K·mol of atoms). The lowest gap in the spectrum runs from 672 to 728 cm⁻¹.", "The forces are those of its calculated antiferromagnetic order at 0 K."]}, "run_times": {"this_property": ["Our DFT code, r²SCAN+U single point, 271 runs (spin-polarised): from 28 s (40 atoms, 32 k-points) to 4.3 min (80 atoms, 16 k-points) on 16 vCPUs (Intel Xeon), summing to 7.1 h.", "Our DFT code, PBEsol+U single point, 2 runs (40 atoms, spin-polarised): 18 s (24 k-points) and 48 s (96 k-points) on 16 vCPUs (Intel Xeon).", "Our DFT code, PBEsol+U relaxation (40 atoms, 24 k-points, spin-polarised, 8 steps): 36 s on 16 vCPUs (Intel Xeon).", "Our DFT code, PBEsol+U single point with band energies, 3 runs (40 atoms, 96 k-points, spin-polarised): from 45 s (bands at 59 k-points) to 2.6 min (bands at 85 k-points) on 16 vCPUs, summing to 4.7 min.", "Our DFT code, PBEsol+U DFPT permittivity and Born charges with their ground state (40 atoms, 36 k-points, further k-points of its own for the field's response, spin-polarised): 4.4 min on 16 vCPUs (Intel Xeon).", "phonopy, phonon spectrum and thermal properties from given force constants (20 atoms): 9 s on 4 vCPUs (AMD EPYC).", "phonopy, phonon density of states from given force constants (20 atoms): 4 s on 4 vCPUs (AMD EPYC).", "phonopy, phonon dispersion from given force constants (20 atoms): 1 s on 4 vCPUs (AMD EPYC).", "Together these used 116 vCPU-hours."]}}